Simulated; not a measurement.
{"title": "A matched pair for the selective deposition of Ir: Ir(MeCp)(chd), with no inhibitor, on Cu(111) and on SiOCH", "precursor": "Ir(MeCp)(chd) [(1,3-cyclohexadiene)(methylcyclopentadienyl)iridium]", "co-reactant": "H₂ [hydrogen]", "series": ["Selective deposition: each precursor, with no inhibitor, on two surfaces. The first is bare Cu(111), and the second is methylated amorphous SiO₂ (a model of SiOCH), with 2.8 Si–CH₃ and 1.4 OH per nm²"], "method": "Plane-wave PAW DFT, on periodic slabs. Learned potentials quenched any glass and proposed the poses and paths, and r²SCAN+rVV10 refined the lowest, so it gives the structures, bond lengths and charges. The other functionals' energies are single points on those structures, with hybrids only where the slab has a gap. A lower pose or path may exist, and only a few sorts of first reaction were searched.", "known_errors": "Such calculations failed our test of whether they predict a measured selectivity. A kinetic rule, which we fixed beforehand, turned their energies into a call of growth on one surface, on the other, or with no selectivity. It was right for 22 of 50 published cases (44%), where always saying “no selectivity” is right for 25. Of the 25 selective cases it got 6 and had 3 backwards, and it called 9 of the other 25 selective. Where all the functionals agreed it was right for 19 of 38. On 24 further cases it got 11, as does that same guess. This tests the slabs, the energies and that rule together, and says nothing of any one energy's accuracy. The simpler comparisons of rates that are given here weren't tested themselves, and neither they nor the methods' agreement should be read as a forecast of whether or where a film grows. Each surface is one small, ideal patch, which is taken to stay as it is. A rate is that of the most reactive site that was found, however scarce, so a face with few such sites can seem as reactive as one with many. Steps, grain boundaries, dirt, later reactions, the precursor's decomposition in the gas and the growth of nuclei are left out, so a ratio of first steps' rates isn't a film's selectivity. This method's transition states missed our check against measurements: r²SCAN+rVV10 put 18 of 19, mostly of small molecules on silicon and metals, lower against the gas than experiments do, and was off by 0.38 eV on average (76% of their mean size, or 3.7 decades in a rate at 250 °C), and rev-vdW-DF2 by 0.30 eV (59%). A second check judged r²SCAN+rVV10's mean errors by pass marks that we fixed beforehand. Its measurements are mostly of small molecules, and its desorptions mostly of weakly bound ones, near 200 K. The 55 free-energy barriers to desorption from metals were 22% off, mostly too high, which passes, but is no better than guessing one value for all (rev-vdW-DF2 was 30% off, mostly too low, and misses). Without Au and Ag r²SCAN+rVV10's error is 32%, which would miss. The 31 on bare oxides and graphite were 18% off, which passes (rev-vdW-DF2 was 29% off, and misses). The 20 prefactors of desorption were 1.5 decades off, mostly too high, which only just passes, but is no better than guessing one value for all. The 16 free-energy barriers to a first reaction on metals were 26% off, mostly too low, which misses (rev-vdW-DF2 was 26% off, mostly too low, and misses). The 14 free-energy barriers to a layer's decomposition on metals were 51% off, mostly too high, which misses, and is no better than guessing one value for all (rev-vdW-DF2 was 50% off, and misses). The worst was four times too high, in a perfect layer that left its fragments no free site, and 3 more layers gave no value. The 10 chances that a precursor reacts at a collision were 4.2 decades off, too high in 8, which misses, and is no better than guessing one value for all (rev-vdW-DF2 was 4.0 decades off, too high in 8, and misses). About half of those references are our estimates from the dose that saturates a face, whereas the calculation is for its best site. The 12 chances that H₂ or CH₄ reacts at a collision with a metal were 1.6 decades off, too high in 12, which passes (rev-vdW-DF2 was 1.0 decades off, too high in 10, and passes). The 43 full layers' densities were 27% off, which misses. On metals the outcome was right for 42 of 43 molecules that react on heating, and 18 of 27 that leave whole, which misses. Another 5 of its slowest cases hadn't ended. No rate was checked for a precursor of Mo, Ru or Hf, on a native oxide, or for any precursor on a layer. The SiOCH slab may not be in its lowest form. ", "definitions": "Energies are electronic ones, in eV, with no zero-point term. A binding energy, a top and a reaction energy count from the surface and the molecule apart, and are negative where they lie lower. A reaction's top is its highest saddle, or what stands in for one, and its products may lie higher still. Its barrier is that top above the whole molecule's bound state, as it's given. No barrier was searched between that state and the gas or a path's start, so the desorption barrier is taken as the binding's size. A reaction's values are those of the site where its path was followed, and its product may lie lower at another. A table of the fastest reaction's rates takes each method's own fastest at each temperature. A star marks what is bound to the surface, and ·H a molecule or ligand that has taken up a hydrogen.", "rates": {"about": "Rates are by transition-state theory, from each named method's energies on r²SCAN+rVV10's structures, with a value for each temperature. The spread is the range of the methods' logarithms. rev-vdW-DF2 and optB88-vdW are close kin, so their agreement shows little. Gases are ideal, with their translation, rigid rotation, symmetry number and spin. Calculated vibrations are r²SCAN+rVV10's harmonic ones, of the whole molecule and of the surface's light atoms that it engages. A small imaginary one counts as real, and any under 50 cm⁻¹ is raised to that. Estimated vibrations come from a rule of ours, which turns a gas's rigid motions into soft vibrations and is fitted to calculated ones, so their prefactors are only typical ones. On 919 calculated states, most of them outside that fit, it misses the free energy's thermal part by 12% on average (about 13-fold in a rate at 280 °C), and by far more with bulky ligands, so it's shifted to match a like calculated state where there is one. Every site is taken to cover 0.2 nm², to match the calculated one, to ignore its neighbours and to trap each molecule that strikes it while it's empty. Desorption follows from that by detailed balance. “At once” marks a constant over kT/h, about 10¹³ s⁻¹, where this theory fails and no spread is given. A reaction's rate is how fast an unreacted site is converted for good, if that were its only reaction. A product can fall back until its by-product leaves, or until a further step uses it up, which is assumed to take a second. Only the time that a site spends unreacted is counted, so a rate can exceed that step's. An H atom that splits off an arriving molecule on a metal is assumed not to return. The rate includes the wait for a molecule, so it can't exceed the collisions, and methods that all reach that limit may still differ on the barrier. Tunnelling, other conformers and a weakly bound molecule's free gliding are left out, so the spread isn't the whole error. These are single steps on an ideal face, and not rates of growth.", "celsius": [150, 250, 350], "pressures_Pa": {"precursor": 10, "co-reactant": 100}}, "surfaces": {"Cu(111)": {"is": "bare Cu(111)", "work_function_eV": {"r²SCAN+rVV10": 4.93}}, "SiOCH": {"is": "methylated amorphous SiO₂ (a model of SiOCH), with 2.8 Si–CH₃ and 1.4 OH per nm²", "note": "This is one patch of 1.5 nm² of one glass, whose sites differ from each other and from other patches'. It has strained small rings, and hollows about 5 Å deep. Its methyls are all on top, where a real low-k film also has them inside, and often pores.", "slab's_band_edges_from_the_vacuum_eV": {"r²SCAN+rVV10": {"highest_filled": -7.73, "lowest_empty": -1.43}, "HSE06-D3(BJ)": {"highest_filled": -8.57, "lowest_empty": -1.24}}}}, "precursor_on_the_clean_surfaces": {"Cu(111)": {"cell": "0.88 nm², 64 atoms before the gas, 4×4 k-points and 570 eV", "whole_molecule": {"shortest_distances_Å": {"its C to the face's Cu": 2.74}, "bader_charge_of_the_bound_molecule_e": 0.03, "binding_energy_eV": {"r²SCAN+rVV10": -0.92, "rev-vdW-DF2": -0.67, "optB88-vdW": -0.82, "spread": "0.25 eV (27%)"}, "vibrations": "calculated", "desorption": {"log10_prefactor_per_second_at_250_C": 17.2, "log10_rate_constant_per_second": {"r²SCAN+rVV10": [7.3, 9.2, 10.5], "rev-vdW-DF2": [10.3, 11.7, 12.6], "optB88-vdW": [8.5, 10.2, 11.3], "spread": [3.0, 2.5, 2.1]}}}, "fastest_reaction_by_r²SCAN+rVV10_at_250_C": {"equation": "Ir(MeCp)(chd) → Ir(chd)* + MeCp*", "doubts": ["Some of these results are doubtful; see the notes after them."], "sort": "scission of its Ir–MeCp bond", "lengths_at_its_top_Å": {"Ir–C, parting": 2.44}, "bader_charge_of_the_gas's_atoms_at_its_end_e": -0.49, "barrier_eV": {"r²SCAN+rVV10": 0.89, "rev-vdW-DF2": 0.93, "optB88-vdW": 0.86, "spread": "0.07 eV (8%)"}, "top_eV": {"r²SCAN+rVV10": -0.03, "rev-vdW-DF2": 0.26, "optB88-vdW": 0.05, "spread": "0.29 eV"}, "reaction_energy_eV": {"r²SCAN+rVV10": -1.58, "rev-vdW-DF2": -0.97, "optB88-vdW": -1.16, "spread": "0.61 eV (39%)"}, "vibrations": "calculated", "log10_prefactor_per_second_at_250_C": 12.7, "notes_on_the_results": {"doubts": ["Its reaction energy is that of a lower form of the product, to which no way was calculated."]}}, "other_reactions": [{"equation": "Ir(MeCp)(chd) → Ir(MeCp)* + chd*", "r²SCAN+rVV10": {"top_eV": 0.08, "reaction_energy_eV": -1.0}, "notes_on_the_results": {"doubts": ["At 250 °C its product mostly falls back."]}}, {"equation": "Ir(MeCp)(chd) → C₁₂H₁₄Ir* + H*, by C–H scission", "doubts": ["Some of these results are doubtful; see the notes after them."], "r²SCAN+rVV10": {"top_eV": 0.12, "reaction_energy_eV": -0.84}, "notes_on_the_results": {"doubts": ["Its reaction energy is that of a lower form of the product, to which no way was calculated."]}}]}}, "co_reactant_on_the_clean_surface": {"Cu(111)": {"cell": "0.88 nm², 64 atoms before the gas, 4×4 k-points and 510 eV", "whole_molecule": {"shortest_distances_Å": {"its H to the face's Cu": 2.99}, "bader_charge_of_the_bound_molecule_e": -0.01, "binding_energy_eV": {"r²SCAN+rVV10": -0.04, "rev-vdW-DF2": -0.04, "optB88-vdW": -0.06, "spread": "0.02 eV"}, "vibrations": "calculated", "desorption": {"log10_prefactor_per_second_at_250_C": 11.4, "log10_rate_constant_per_second": {"r²SCAN+rVV10": [11.9, 11.8, 11.7], "rev-vdW-DF2": [12.0, 11.9, 11.8], "optB88-vdW": [11.8, 11.7, 11.6], "spread": [0.2, 0.2, 0.2]}}}, "fastest_reaction_by_r²SCAN+rVV10_at_250_C": {"equation": "H₂ → H* + H*", "doubts": ["Some of these results are doubtful; see the notes after them."], "sort": "scission of its H–H bond", "lengths_at_its_top_Å": {"H–H, parting": 0.91}, "bader_charge_of_the_gas's_atoms_at_its_end_e": -0.6, "barrier_eV": {"r²SCAN+rVV10": 0.37, "rev-vdW-DF2": 0.57, "optB88-vdW": 0.68, "spread": "0.31 eV (84%)"}, "top_eV": {"r²SCAN+rVV10": 0.33, "rev-vdW-DF2": 0.53, "optB88-vdW": 0.62, "spread": "0.29 eV (88%)"}, "reaction_energy_eV": {"r²SCAN+rVV10": -0.73, "rev-vdW-DF2": -0.38, "optB88-vdW": -0.28, "spread": "0.45 eV (62%)"}, "vibrations": "calculated", "log10_prefactor_per_second_at_250_C": 9.6, "notes_on_the_results": {"doubts": ["By r²SCAN+rVV10 at 250 °C its H could return within a second, so its rate holds only if that H is carried off.", "Its reaction energy is that of a lower form of the product, to which no way was calculated."]}}, "log10_rate_of_the_fastest_reaction_per_site_per_second": {"r²SCAN+rVV10": [0.7, 1.4, 1.8], "rev-vdW-DF2": [-1.7, -0.6, 0.2], "optB88-vdW": [-2.8, -1.5, -0.6], "spread": [3.5, 2.9, 2.4]}}}, "comparison": {"about": "These are calculated steps on ideal slabs, and no forecast of whether or where a film grows, even where the methods agree. A rule that we built on such steps called 22 of 50 published cases of selective deposition rightly (44%), where always saying “no selectivity” gets 25. What follows comes from the same states as the rates above. The precursor's uptake is how often an empty site gains it for at least a second. Where the bound molecule stays that long, every collision is assumed to count, less any that a calculated saddle before that state turns back. Otherwise it's the collisions times the chance of its likeliest reaction that leaves its central atom there. It has a range where a product can fall back or carry that atom off, or where the whole molecule, if it ignored its neighbours, would fill most sites but leaves within a second, as the further step that uses that state up takes a second or no time. Where r²SCAN+rVV10 has a by-product leave within that second, its calculated exit is the further step, and gives no range.", "log10_of_the_precursor's_uptake_on_Cu(111)_over_that_on_SiOCH": {"r²SCAN+rVV10": [10.3, 8.8, 6.6], "rev-vdW-DF2": [7.4, 4.4, 3.5], "optB88-vdW": [5.9, 3.9, "1.7 to 3.5"], "spread": [4.4, 4.9, 4.9]}, "at_250_C": "By r²SCAN+rVV10, on Cu(111) the precursor is taken up by reacting (Ir(MeCp)(chd) → Ir(chd)* + MeCp*), at about 10^0 s⁻¹. On SiOCH the precursor is taken up by reacting (O–H* + Ir(MeCp)(chd) → O–Ir(chd)* + MeCpH), at about 10^-9 s⁻¹. On SiOCH that reaction may have an easier way than the one that is given, so the rate may be too low. Its calculated uptake is at least tenfold faster on Cu(111) by all 3 methods. It's under 10^-4 s⁻¹ on both by rev-vdW-DF2."}, "run_times": {"about": "Measured hours of all the calculations that this pair draws on, most of which other records share. A card is a GPU.", "programs": ["dft", "dft", "PET-MAD-S 1.6.0", "dft-python", "simple-dftd3 1.7"], "r²SCAN+rVV10": {"core_hours": 1092.41}, "rev-vdW-DF2": {"core_hours": 79.02}, "optB88-vdW": {"core_hours": 70.0}, "HSE06-D3(BJ)": {"core_hours": 16.9}, "ωB97M-V": {"core_hours": 54.32, "card_hours": 0.01}, "searches, and other runs": {"core_hours": 262.83, "card_hours": 0.11}}}